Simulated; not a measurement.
{"material": "amorphous SiO₂/largely crystalline HfO₂ with an oxide layer of 50% Hg and 50% Zr", "family": "dipole layers between amorphous silica and largely crystalline hafnia", "design": {"dopant": "Zr", "codopant": "Hg", "share": 50}, "added_cations_1e14_per_cm2": {"Hg": 3.63, "Zr": 3.63}, "method": "Learned potentials made this structure. NEP89 quenched the two films, and PET-MAD relaxed them, and then, with every mass set to 25 u, melted the middle of the stack at 5000 K, held it at 3200 K for 4.5 ps, cooled it to 1400 K in 9 ps and then to 100 K, and relaxed it. r²SCAN at 500 eV (PAW, Γ point, dipole correction) then relaxed it for up to 12 steps, towards 0.12 eV/Å. Atoms tagged 0 stayed where the potentials put them, and those tagged 2 moved as one body. The undoped stacks' and crystalline oxides' values were calculated beforehand in the DFT code, with the same PAW files. A threshold shift is the vacuum step of a blank, which is the same stack with a layer of HfO₂, less this stack's.", "check_against_measurements": "This method missed its check: for six elements, differences between mean shifts were 0.32 V off, where 0.25 was allowed and predicting no change gives 0.44. That supports a large change's direction, and not its size. The other quantities are unchecked. No measured shift was compared for Hg. No measured shift was compared for Zr.", "limits": "There is no silicon channel, gate metal or fixed charge, and the layer was put at the interface by hand. The potentials have no explicit long-range electrostatics. PET-MAD's energies favour large dipoles more than r²SCAN's do, so it probably exaggerates differences between layers. The slab's free faces can set its gap. The melt's height is fixed by an assumed volume for each oxide, which the added thickness mostly repeats.", "note": "This is one small glass. Its step scatters from glass to glass by 0.6 to 1.2 V, depending on the layer, so only the mean of many is a prediction. A state's shares are as the DFT code divides it among the atoms, and another division would give other shares.", "zero_of_the_shifts": "The blank only adds HfO₂ to HfO₂, which should shift nothing, yet its vacuum step lies 0.26 ± 0.05 V from that of the stack with no layer, for an unknown cause. So the zero of these shifts is unsure by about that much, and those from the blank were mostly more negative than the measured ones.", "r2SCAN": {"vacuum_step_hafnia_less_silica_eV": -0.105, "slab_gap_eV": 1.657, "highest_filled_state_shares": {"O": 0.95, "Si": 0.0, "Hf": 0.04, "Zr": 0.0, "Hg": 0.0}, "lowest_empty_state_shares": {"O": 0.48, "Si": 0.02, "Hf": 0.02, "Zr": 0.02, "Hg": 0.46}, "threshold_shift_V": -0.871, "largest_force_left_eV_per_angstrom": 1.374, "dopants": {"Hg": {"effective_coordination_number": 2.27, "oxygen_bond_angstrom": 2.057, "share_of_its_oxygens_on_Si": 0.44, "share_of_its_oxygens_on_Hf": 0.44}, "Zr": {"effective_coordination_number": 4.75, "oxygen_bond_angstrom": 2.032, "share_of_its_oxygens_on_Si": 0.38, "share_of_its_oxygens_on_Hf": 0.5}}, "Si_O_Si_bridges": 42, "oxygens_on_one_Si": 12, "O_O_bonds": 0}, "structure_from_the_learned_potentials": {"cell_angstrom": [10.5, 10.5, 29.0], "elements": "O O O O O O Si O Si Si Si O O O O O Si Si Si O O O O O O Si Si Si O O O Si O O O O Si O O O O Si O O O O Si Si O O Si Si O O Si O O O O O Si Si Si Si O O O Si O O O Si O O Hf O O Hf O Hf O O O Hf O Hf O O O O Hf O Hf Hf Hf Hf O O O O O O Hf O O O Hf O Hf O O O O Hf O O Hf Hf O O O Hf O O Hf O Hf O O O Hf Hf O O O Hf Hf O O O O Hf O O O Zr Hg Hg O Hg O O O O O O Zr O O O Zr Hg Zr O", "tags": "10111001101101000101001001100010000101111001000010001111001111100101010121112212222122111221211121121122211112112222121221122112211122122111222111111111111111111111", "positions_angstrom": [[7.834, 2.761, 9.527], [5.072, 6.774, 6.337], [4.226, 7.492, 9.527], [8.087, 4.841, 11.392], [9.418, 7.371, 10.555], [7.881, 7.636, 6.0], [1.552, 8.604, 6.342], [6.214, 8.53, 10.898], [4.314, 5.827, 9.532], [4.148, 9.952, 6.175], [8.451, 0.624, 11.638], [3.756, 4.455, 16.662], [2.979, 3.093, 6.244], [3.625, 2.501, 11.891], [3.766, 5.393, 8.067], [9.77, 1.144, 8.432], [4.413, 2.364, 6.476], [6.137, 9.513, 12.229], [8.202, 1.289, 8.836], [3.697, 4.835, 10.634], [1.189, 4.68, 7.826], [5.832, 3.13, 6.168], [2.736, 0.168, 12.624], [2.469, 7.542, 7.207], [9.342, 5.638, 5.279], [10.231, 6.76, 13.894], [3.815, 0.906, 11.705], [9.357, 4.074, 5.726], [6.7, 7.83, 8.192], [0.802, 9.751, 7.206], [1.161, 6.852, 9.438], [0.252, 5.694, 8.687], [4.373, 0.968, 5.628], [9.897, 6.681, 7.687], [2.63, 5.498, 5.744], [5.963, 5.938, 9.778], [3.447, 0.871, 8.629], [8.05, 2.174, 11.985], [0.442, 9.585, 9.622], [5.906, 3.503, 11.27], [10.228, 5.912, 12.471], [7.42, 2.819, 6.448], [1.883, 1.278, 8.446], [4.423, 4.685, 13.192], [0.444, 3.66, 5.638], [4.423, 2.023, 8.064], [1.805, 4.212, 6.369], [0.62, 0.262, 8.445], [7.658, 10.022, 12.499], [3.784, 10.035, 7.768], [9.432, 7.019, 6.147], [6.34, 7.835, 6.614], [5.329, 0.407, 11.964], [10.024, 4.911, 9.876], [5.887, 7.594, 9.624], [1.061, 6.236, 14.668], [8.34, 2.939, 5.04], [7.462, 1.465, 7.381], [1.376, 3.638, 17.936], [3.61, 0.512, 10.156], [4.431, 3.908, 11.787], [9.382, 5.791, 11.108], [2.617, 3.355, 16.888], [3.541, 6.37, 6.792], [8.438, 3.956, 7.124], [7.988, 0.264, 10.065], [2.795, 9.296, 5.47], [7.484, 3.366, 11.0], [5.598, 9.187, 6.05], [1.249, 8.263, 11.638], [0.24, 7.899, 5.603], [0.444, 8.059, 10.266], [7.777, 2.965, 21.942], [8.924, 9.875, 18.344], [2.484, 6.389, 19.832], [3.304, 2.284, 17.956], [7.776, 9.966, 21.943], [3.938, 1.212, 22.439], [1.175, 1.344, 19.844], [1.272, 6.46, 23.534], [7.82, 1.214, 23.9], [10.304, 6.462, 22.141], [10.304, 2.962, 22.143], [7.487, 3.002, 19.752], [2.567, 4.711, 23.911], [1.273, 2.96, 23.535], [4.024, 6.417, 18.464], [8.803, 6.408, 14.576], [1.266, 8.23, 20.182], [7.82, 4.713, 23.898], [6.527, 2.96, 23.529], [3.718, 8.213, 20.287], [9.19, 4.712, 22.427], [2.407, 3.015, 19.836], [5.418, 4.931, 17.751], [7.524, 9.962, 19.796], [0.126, 1.211, 23.955], [3.67, 4.603, 20.294], [8.951, 8.245, 20.331], [5.38, 1.21, 23.96], [7.816, 9.676, 15.464], [2.014, 2.81, 15.489], [1.273, 9.96, 23.535], [0.126, 4.712, 23.957], [2.526, 6.464, 21.953], [6.588, 6.75, 17.958], [10.261, 4.772, 18.705], [1.152, 4.628, 20.218], [4.987, 1.119, 18.431], [10.303, 9.961, 22.144], [9.007, 6.468, 18.552], [3.744, 1.259, 20.263], [5.051, 9.961, 22.148], [6.527, 6.46, 23.528], [2.567, 1.214, 23.912], [5.38, 8.21, 23.96], [4.977, 8.229, 18.49], [9.19, 1.211, 22.427], [6.241, 9.98, 18.078], [2.525, 2.966, 21.952], [7.778, 6.465, 21.942], [7.51, 6.507, 19.874], [6.02, 2.918, 18.121], [2.568, 8.213, 23.909], [3.939, 8.211, 22.438], [9.111, 2.927, 18.536], [10.336, 8.164, 18.754], [5.38, 4.711, 23.96], [7.819, 8.212, 23.897], [8.905, 1.097, 20.305], [2.323, 9.974, 19.803], [10.092, 1.059, 18.578], [0.126, 8.21, 23.957], [5.051, 2.961, 22.148], [8.877, 4.724, 20.34], [6.527, 9.96, 23.529], [9.191, 8.211, 22.427], [9.61, 4.866, 16.726], [6.42, 1.212, 19.949], [6.389, 8.238, 20.04], [5.051, 6.46, 22.146], [3.938, 4.71, 22.439], [2.525, 9.967, 21.953], [9.946, 1.06, 16.57], [0.923, 9.872, 18.252], [0.913, 9.819, 12.816], [2.858, 0.427, 15.544], [2.731, 5.438, 13.946], [6.432, 4.802, 19.661], [7.852, 3.547, 14.979], [1.054, 10.314, 14.815], [5.546, 8.927, 13.595], [6.689, 4.993, 16.176], [1.023, 6.46, 18.423], [4.802, 0.751, 16.124], [10.01, 0.453, 11.999], [5.845, 9.578, 15.516], [10.222, 8.42, 13.861], [4.96, 8.184, 16.429], [3.699, 9.902, 18.361], [8.34, 6.311, 16.513], [10.36, 2.945, 15.28], [9.73, 9.688, 15.805], [9.824, 7.952, 16.7]]}, "structure_after_r2SCAN": {"cell_angstrom": [10.5, 10.5, 29.0], "elements": "O O O O O O Si O Si Si Si O O O O O Si Si Si O O O O O O Si Si Si O O O Si O O O O Si O O O O Si O O O O Si Si O O Si Si O O Si O O O O O Si Si Si Si O O O Si O O O Si O O Hf O O Hf O Hf O O O Hf O Hf O O O O Hf O Hf Hf Hf Hf O O O O O O Hf O O O Hf O Hf O O O O Hf O O Hf Hf O O O Hf O O Hf O Hf O O O Hf Hf O O O Hf Hf O O O O Hf O O O Zr Hg Hg O Hg O O O O O O Zr O O O Zr Hg Zr O", "tags": "10111001101101000101001001100010000101111001000010001111001111100101010121112212222122111221211121121122211112112222121221122112211122122111222111111111111111111111", "positions_angstrom": [[7.931, 2.756, 9.571], [5.072, 6.774, 6.337], [4.234, 7.469, 9.557], [8.066, 4.847, 11.409], [9.434, 7.326, 10.592], [7.881, 7.636, 6.0], [1.552, 8.604, 6.342], [6.273, 8.559, 10.838], [4.324, 5.809, 9.534], [4.148, 9.952, 6.175], [8.383, 0.59, 11.754], [3.995, 3.415, 16.451], [2.979, 3.093, 6.244], [3.605, 2.455, 11.88], [3.766, 5.393, 8.067], [9.77, 1.144, 8.432], [4.413, 2.364, 6.476], [6.036, 9.38, 12.265], [8.202, 1.289, 8.836], [3.716, 4.81, 10.642], [1.189, 4.68, 7.826], [5.832, 3.13, 6.168], [2.452, 0.193, 12.518], [2.469, 7.542, 7.207], [9.342, 5.638, 5.279], [10.317, 6.261, 13.783], [3.673, 0.842, 11.724], [9.357, 4.074, 5.726], [6.7, 7.83, 8.192], [0.802, 9.751, 7.206], [1.162, 6.821, 9.443], [0.252, 5.694, 8.687], [4.373, 0.968, 5.628], [9.897, 6.681, 7.687], [2.63, 5.498, 5.744], [5.977, 5.918, 9.763], [3.447, 0.871, 8.629], [7.983, 2.248, 12.157], [0.405, 9.57, 9.622], [5.892, 3.393, 11.146], [10.447, 5.618, 12.274], [7.42, 2.819, 6.448], [1.883, 1.278, 8.446], [4.628, 4.545, 13.172], [0.444, 3.66, 5.638], [4.423, 2.023, 8.064], [1.805, 4.212, 6.369], [0.62, 0.262, 8.445], [7.468, 10.108, 12.617], [3.784, 10.035, 7.768], [9.432, 7.019, 6.147], [6.34, 7.835, 6.614], [5.089, 0.207, 12.171], [9.928, 4.866, 9.769], [5.895, 7.577, 9.617], [1.175, 5.875, 14.576], [8.34, 2.939, 5.04], [7.462, 1.465, 7.381], [1.599, 2.645, 17.784], [3.658, 0.503, 10.146], [4.445, 3.829, 11.746], [9.415, 5.724, 11.055], [2.84, 2.328, 16.724], [3.541, 6.37, 6.792], [8.438, 3.956, 7.124], [7.981, 0.348, 10.157], [2.795, 9.296, 5.47], [7.473, 3.407, 10.965], [5.598, 9.187, 6.05], [1.287, 8.203, 11.603], [0.24, 7.899, 5.603], [0.444, 8.037, 10.255], [7.974, 1.891, 21.779], [9.112, 8.836, 18.143], [2.709, 5.335, 19.679], [3.534, 1.305, 17.845], [7.973, 8.892, 21.78], [4.135, 0.138, 22.276], [1.379, 0.294, 19.674], [1.47, 5.386, 23.371], [8.017, 0.14, 23.736], [10.502, 5.388, 21.977], [10.501, 1.888, 21.979], [7.694, 1.958, 19.597], [2.764, 3.637, 23.747], [1.47, 1.886, 23.372], [4.268, 5.323, 18.296], [8.94, 5.592, 14.357], [1.458, 7.198, 20.019], [8.017, 3.639, 23.734], [6.724, 1.886, 23.366], [3.91, 7.147, 20.085], [9.387, 3.638, 22.264], [2.614, 1.984, 19.7], [5.629, 3.856, 17.565], [7.719, 8.88, 19.622], [0.324, 0.137, 23.792], [3.881, 3.537, 20.098], [9.137, 7.186, 20.146], [5.578, 0.136, 23.797], [7.957, 8.579, 15.424], [2.2, 1.693, 15.403], [1.47, 8.886, 23.372], [0.323, 3.638, 23.793], [2.724, 5.39, 21.79], [6.813, 5.594, 17.622], [10.49, 3.749, 18.594], [1.334, 3.586, 20.088], [5.182, 0.098, 18.312], [10.5, 8.887, 21.98], [9.209, 5.399, 18.365], [3.94, 0.19, 20.099], [5.248, 8.887, 21.984], [6.724, 5.386, 23.365], [2.765, 0.14, 23.748], [5.577, 7.136, 23.797], [5.125, 7.181, 18.292], [9.387, 0.137, 22.264], [6.416, 8.917, 17.89], [2.722, 1.892, 21.789], [7.975, 5.391, 21.779], [7.72, 5.428, 19.718], [6.252, 1.883, 17.958], [2.765, 7.139, 23.746], [4.137, 7.137, 22.274], [9.342, 1.912, 18.372], [10.543, 7.108, 18.606], [5.577, 3.637, 23.797], [8.016, 7.138, 23.734], [9.106, 0.034, 20.127], [2.512, 8.933, 19.651], [10.279, 0.021, 18.476], [0.323, 7.136, 23.794], [5.248, 1.887, 21.984], [9.064, 3.671, 20.171], [6.724, 8.886, 23.366], [9.388, 7.137, 22.264], [9.897, 3.922, 16.458], [6.645, 0.15, 19.778], [6.593, 7.134, 19.771], [5.249, 5.386, 21.982], [4.135, 3.636, 22.276], [2.722, 8.893, 21.79], [9.999, 0.115, 16.414], [1.083, 8.841, 18.057], [0.841, 9.592, 12.896], [3.074, -0.572, 15.556], [2.91, 5.206, 13.951], [6.623, 3.76, 19.477], [7.477, 2.964, 14.057], [1.271, 9.369, 14.842], [5.575, 8.462, 13.49], [6.997, 3.888, 15.776], [1.243, 5.42, 18.272], [5.009, -0.153, 16.072], [9.891, 0.369, 12.208], [6.004, 8.653, 15.5], [10.108, 7.899, 13.753], [5.076, 7.174, 16.236], [3.879, 8.866, 18.191], [8.546, 5.362, 16.316], [10.379, 2.071, 15.695], [9.858, 8.7, 15.78], [10.01, 6.895, 16.544]]}, "run_times": ["melt and quench of 2 cells with the learned potential PET-MAD, 64 runs (164 atoms): 2,432 to 6,068 s each on 4 vCPUs (AMD EPYC, Intel Xeon).", "r²SCAN relaxation, 117 runs (164 atoms): 139 to 2,108 s each on 16 vCPUs (AMD EPYC, Intel Xeon).", "HSE06 single point, 2 runs (164 atoms): 415 to 482 s each on 16 vCPUs (AMD EPYC)."]}